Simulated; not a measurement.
{"formula": "VAgZn2", "space_group": "P4/mmm", "property": "plasma frequency and Fermi velocity", "method": {"name": "r²SCAN", "program": "The DFT code and BoltzTraP2 26.3.1", "known_error": "In our tests on 28 metals, its plasma frequencies missed the measured ones by 13% in the median and were mostly too high, most of all in the magnets Fe and FeSn, at 1.7 and 2.6 times the measured."}, "notes": ["BoltzTraP2 interpolated the bands from 572 irreducible k-points. The sums over the Fermi surface are at 300 K, without spin–orbit coupling. The plasma frequency is Drude's, unscreened. All electrons are taken to have one mean free path λ, which isn't calculated. Correlations that make electrons heavier are left out.", "These are the figures of the magnetic order that is given, and can change much with that order."], "caution": "The crystal's structure or ground state is in some doubt; see the notes after the results.", "values": {"plasma_frequency_eV": 3.71, "rms_fermi_velocity_1e5_m_per_s": 4.97, "resistivity_times_mean_free_path_1e-16_ohm_m2": 19.6, "lowest_plasma_frequency_eV": 2.31, "highest_plasma_frequency_eV": 4.24, "resistivity_times_mean_free_path_along_best_axis_1e-16_ohm_m2": 15.3, "resistivity_times_mean_free_path_along_worst_axis_1e-16_ohm_m2": 44.7}, "structure": {"cell": {"a": 2.743, "c": 7.872}, "sites": [["V", "1a", 0, 0, 0], ["Ag", "1b", 0, 0, 0.5], ["Zn", "2h", 0.5, 0.5, 0.2435]], "relaxed_in": "r²SCAN", "starting_structure": "a calculated one from the Alexandria database"}, "ground_state": {"method": "r²SCAN", "program": "dft", "energy_above_hull_meV_per_atom": 38, "magnetic_order": "antiferromagnetic"}, "notes_on_the_results": {"notes": ["The plasma frequency is 4.24 eV in the ab plane and 2.31 along c, with a root mean square of 3.71. On their own k-mesh, these sums have 0.32 states per eV and atom at the Fermi level.", "The resistivity times λ is 15.3 × 10⁻¹⁶ Ω m² in the ab plane and 44.7 along c, with a harmonic mean of 19.6.", "The remaining notes are on the crystal's structure and ground state.", "Only some starts reach its moments, and DFT often gives such a metal moments that the real one lacks, so this one's may not be real.", "In its magnetic order, a distortion shifts atoms by up to 0.03 Å, which is averaged out in the structure that is given."]}, "run_times": {"this_property": ["r²SCAN single point with band energies, 7 runs (16 atoms, 1,152 k-points, spin-polarised): from 33 s (bands at 40 k-points) to 2.1 min (bands at 572 k-points) on 16 vCPUs (AMD EPYC), summing to 10 min.", "BoltzTraP2, band interpolation and Boltzmann transport, 4 runs (16 atoms, 16 bands): from 5 s (40 irreducible k-points) to 7 s (572 irreducible k-points) on 4 vCPUs (Intel Xeon), summing to 24 s.", "Together these used 2.7 vCPU-hours."]}}